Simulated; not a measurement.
{"formula": "Sr2NbO4", "space_group": "I4/mmm", "property": "Bader charges", "method": {"name": "r²SCAN, with Bader's analysis of the density", "program": "our DFT code", "known_error": "In our tests on over 100 crystals, our DFT code's and VASP's mean charges of an element differed by 0.01 e in the median, and by about 0.3 e at most, in perchlorates, where our DFT code's match a calculation with all the electrons."}, "notes": ["Sites are numbered by element in the order of the structure's list, and are given only where an element's atoms differ by 0.05 e or more.", "A Bader charge is not an oxidation state: in a salt it's usually smaller, and in an alloy it also counts how the atoms share the space.", "Our own script averages the atoms' charges, and gives any maximum of the density on a bond between two like atoms of a non-metal or metalloid to those atoms.", "Electrons between the atoms, as in an electride, count as an atom's unless the density has a maximum there.", "The remaining notes are on the crystal's structure and ground state.", "Without a U, r²SCAN can turn an insulating oxide or halide with moments into a metal.", "r²SCAN can give a metal moments that are too large, or that the real one lacks, and can choose the wrong order."], "values": {"mean_charges_e": {"Sr": 1.59, "Nb": 2.46, "O": -1.41}, "charges_of_unlike_sites_e": {"O1": -1.37, "O2": -1.45}, "mean_basin_volumes_Å3": {"Sr": 17.0, "Nb": 9.7, "O": 14.6}}, "structure": {"cell": {"a": 4.006, "c": 12.738}, "sites": [["Sr", "4e", 0, 0, 0.3532], ["Nb", "2a", 0, 0, 0], ["O", "4c", 0, 0.5, 0], ["O", "4e", 0, 0, 0.1635]], "relaxed_in": "r²SCAN", "starting_structure": "a calculated one from the Alexandria database"}, "ground_state": {"method": "r²SCAN", "program": "our DFT code", "energy_above_hull_meV_per_atom": 28, "magnetic_order": "antiferromagnetic"}, "run_times": {"this_property": ["Our DFT code, r²SCAN single point with Bader charges (14 atoms, 432 k-points, spin-polarised): 14 s on 16 vCPUs (AMD EPYC)."]}}